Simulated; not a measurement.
{"formula": "C28H24N4O14S6", "space_group": "P-1", "property": "electric field gradients and quadrupole couplings", "method": {"name": "r²SCAN+rVV10", "program": "dft", "known_error": "In our tests on 74 crystals, 83 quadrupole couplings of various elements lay typically 10% from the measured ones, and within 25% four times in five, though small ones can be far off."}, "notes": ["The gradients are for atoms at rest. Vzz is the tensor's principal value of largest size. A coupling is the size of eQVzz/h, for the isotope's tabulated quadrupole moment Q (Stone, IAEA, INDC(NDS)-0833, 2021). A site's number counts its element's sites in the structure's order.", "Our tests had no ²H, and no ¹⁴N in a molecule. Where water or a CH₃, NH₃ or NH₄ group turns, a measured coupling is an average, and can be far smaller.", "The remaining notes are on the crystal's structure and ground state.", "In a crystal of molecules, the gap in r²SCAN+rVV10 was typically 35 to 45% narrower than by G₀W₀ in our tests."], "caution": "Some of these results are doubtful; see the notes after them.", "structure": {"cell": {"a": 8.224, "b": 8.973, "c": 12.259, "alpha": 93.85, "beta": 106.88, "gamma": 112.98}, "sites": [["C", "2i", 0.0082, 0.2472, 0.2147], ["C", "2i", 0.0138, 0.2643, 0.3292], ["C", "2i", 0.0712, 0.1402, 0.7576], ["C", "2i", 0.1616, 0.2435, 0.1908], ["C", "2i", 0.1759, 0.2833, 0.4207], ["C", "2i", 0.3027, 0.4629, 0.8214], ["C", "2i", 0.3207, 0.2554, 0.2785], ["C", "2i", 0.3283, 0.275, 0.3932], ["C", "2i", 0.3364, 0.9432, 0.6708], ["C", "2i", 0.3596, 0.0292, 0.58], ["C", "2i", 0.4138, 0.7214, 0.277], ["C", "2i", 0.4406, 0.0235, 0.786], ["C", "2i", 0.4375, 0.8097, 0.1895], ["C", "2i", 0.4862, 0.1988, 0.6079], ["H", "2i", 0.0714, 0.9573, 0.273], ["H", "2i", 0.1138, 0.7635, 0.8558], ["H", "2i", 0.0924, 0.3256, 0.5504], ["H", "2i", 0.1499, 0.1325, 0.8436], ["H", "2i", 0.1413, 0.1361, 0.695], ["H", "2i", 0.1898, 0.8393, 0.4526], ["H", "2i", 0.3243, 0.5911, 0.8368], ["H", "2i", 0.3172, 0.5916, 0.2548], ["H", "2i", 0.3621, 0.4386, 0.7571], ["H", "2i", 0.3612, 0.4316, 0.9037], ["H", "2i", 0.4361, 0.2481, 0.2566], ["H", "2i", 0.4268, 0.959, 0.8567], ["O", "2i", 0.0005, 0.1821, -0.0062], ["O", "2i", 0.0212, 0.6503, 0.3577], ["O", "2i", 0.1961, 0.3093, 0.5323], ["O", "2i", 0.2327, 0.575, 0.0487], ["O", "2i", 0.2684, 0.9603, 0.4683], ["O", "2i", 0.297, 0.2366, 0.0517], ["O", "2i", 0.3658, 0.8024, 0.9931], ["N", "2i", 0.1523, 0.2195, 0.0708], ["N", "2i", 0.3377, 0.7231, 0.0692], ["S", "2i", 0.0547, 0.3334, 0.769], ["S", "2i", 0.1794, 0.7286, 0.6366], ["S", "2i", 0.4578, 0.6886, 0.4987]], "relaxed_in": "r²SCAN+rVV10", "starting_structure": "a measured one from the Crystallography Open Database"}, "values": {"sites": {"C1": {"Vzz_1e21_V_per_m2": 3.44, "asymmetry": 0.3}, "C2": {"Vzz_1e21_V_per_m2": -1.74, "asymmetry": 0.5}, "C3": {"Vzz_1e21_V_per_m2": 2.36, "asymmetry": 0.11}, "C4": {"Vzz_1e21_V_per_m2": 2.61, "asymmetry": 0.95}, "C5": {"Vzz_1e21_V_per_m2": -3.09, "asymmetry": 0.41}, "C6": {"Vzz_1e21_V_per_m2": 2.38, "asymmetry": 0.22}, "C7": {"Vzz_1e21_V_per_m2": 2.94, "asymmetry": 0.21}, "C8": {"Vzz_1e21_V_per_m2": -1.92, "asymmetry": 0.23}, "C9": {"Vzz_1e21_V_per_m2": -1.72, "asymmetry": 0.54}, "C10": {"Vzz_1e21_V_per_m2": -3.1, "asymmetry": 0.41}, "C11": {"Vzz_1e21_V_per_m2": 3.12, "asymmetry": 0.2}, "C12": {"Vzz_1e21_V_per_m2": 3.35, "asymmetry": 0.26}, "C13": {"Vzz_1e21_V_per_m2": 2.61, "asymmetry": 0.95}, "C14": {"Vzz_1e21_V_per_m2": -1.92, "asymmetry": 0.31}, "H1": {"Vzz_1e21_V_per_m2": 2.8, "asymmetry": 0.05, "isotope": "2H", "quadrupole_coupling_size_MHz": 0.194, "highest_NQR_line_MHz": 0.148}, "H2": {"Vzz_1e21_V_per_m2": 2.7, "asymmetry": 0.05, "isotope": "2H", "quadrupole_coupling_size_MHz": 0.187, "highest_NQR_line_MHz": 0.142}, "H3": {"Vzz_1e21_V_per_m2": 2.77, "asymmetry": 0.1, "isotope": "2H", "quadrupole_coupling_size_MHz": 0.192, "highest_NQR_line_MHz": 0.148}, "H4": {"Vzz_1e21_V_per_m2": 2.72, "asymmetry": 0.03, "isotope": "2H", "quadrupole_coupling_size_MHz": 0.188, "highest_NQR_line_MHz": 0.143}, "H5": {"Vzz_1e21_V_per_m2": 2.76, "asymmetry": 0.03, "isotope": "2H", "quadrupole_coupling_size_MHz": 0.191, "highest_NQR_line_MHz": 0.145}, "H6": {"Vzz_1e21_V_per_m2": 2.99, "asymmetry": 0.1, "isotope": "2H", "quadrupole_coupling_size_MHz": 0.207, "highest_NQR_line_MHz": 0.16}, "H7": {"Vzz_1e21_V_per_m2": 2.77, "asymmetry": 0.04, "isotope": "2H", "quadrupole_coupling_size_MHz": 0.192, "highest_NQR_line_MHz": 0.146}, "H8": {"Vzz_1e21_V_per_m2": 2.84, "asymmetry": 0.04, "isotope": "2H", "quadrupole_coupling_size_MHz": 0.197, "highest_NQR_line_MHz": 0.149}, "H9": {"Vzz_1e21_V_per_m2": 2.75, "asymmetry": 0.03, "isotope": "2H", "quadrupole_coupling_size_MHz": 0.19, "highest_NQR_line_MHz": 0.144}, "H10": {"Vzz_1e21_V_per_m2": 2.76, "asymmetry": 0.03, "isotope": "2H", "quadrupole_coupling_size_MHz": 0.191, "highest_NQR_line_MHz": 0.145}, "H11": {"Vzz_1e21_V_per_m2": 2.85, "asymmetry": 0.05, "isotope": "2H", "quadrupole_coupling_size_MHz": 0.197, "highest_NQR_line_MHz": 0.15}, "H12": {"Vzz_1e21_V_per_m2": 2.78, "asymmetry": 0.04, "isotope": "2H", "quadrupole_coupling_size_MHz": 0.192, "highest_NQR_line_MHz": 0.146}, "O1": {"Vzz_1e21_V_per_m2": -22.0, "asymmetry": 0.7, "isotope": "17O", "quadrupole_coupling_size_MHz": 13.6, "highest_NQR_line_MHz": 3.79}, "O2": {"Vzz_1e21_V_per_m2": 16.9, "asymmetry": 0.2, "isotope": "17O", "quadrupole_coupling_size_MHz": 10.5, "highest_NQR_line_MHz": 3.12}, "O3": {"Vzz_1e21_V_per_m2": 14.4, "asymmetry": 0.34, "isotope": "17O", "quadrupole_coupling_size_MHz": 8.89, "highest_NQR_line_MHz": 2.61}, "O4": {"Vzz_1e21_V_per_m2": -22.1, "asymmetry": 0.68, "isotope": "17O", "quadrupole_coupling_size_MHz": 13.7, "highest_NQR_line_MHz": 3.82}, "O5": {"Vzz_1e21_V_per_m2": 14.3, "asymmetry": 0.4, "isotope": "17O", "quadrupole_coupling_size_MHz": 8.88, "highest_NQR_line_MHz": 2.58}, "O6": {"Vzz_1e21_V_per_m2": -21.6, "asymmetry": 0.74, "isotope": "17O", "quadrupole_coupling_size_MHz": 13.4, "highest_NQR_line_MHz": 3.7}, "O7": {"Vzz_1e21_V_per_m2": -21.6, "asymmetry": 0.76, "isotope": "17O", "quadrupole_coupling_size_MHz": 13.4, "highest_NQR_line_MHz": 3.68}, "N1": {"Vzz_1e21_V_per_m2": -2.27, "asymmetry": 0.16, "Vzz_axis": "at 62° to its shortest bond (to O)", "isotope": "14N", "quadrupole_coupling_size_MHz": 1.12, "highest_NQR_line_MHz": 0.885}, "N2": {"Vzz_1e21_V_per_m2": -2.24, "asymmetry": 0.22, "Vzz_axis": "at 61° to its shortest bond (to O)", "isotope": "14N", "quadrupole_coupling_size_MHz": 1.11, "highest_NQR_line_MHz": 0.889}, "S1": {"Vzz_1e21_V_per_m2": -20.6, "asymmetry": 0.44, "isotope": "33S", "quadrupole_coupling_size_MHz": 34.5, "highest_NQR_line_MHz": 17.8}, "S2": {"Vzz_1e21_V_per_m2": -28.2, "asymmetry": 0.6, "isotope": "33S", "quadrupole_coupling_size_MHz": 47.3, "highest_NQR_line_MHz": 25.0}, "S3": {"Vzz_1e21_V_per_m2": -25.3, "asymmetry": 0.7, "isotope": "33S", "quadrupole_coupling_size_MHz": 42.5, "highest_NQR_line_MHz": 22.9}}}, "ground_state": {"method": "r²SCAN+rVV10", "program": "dft", "energy_above_hull_meV_per_atom": 404, "magnetic_order": "none"}, "notes_on_the_results": {"notes": ["By Löwdin's projections, N1's p orbital along the axis of Vzz holds 1.13 electrons, and the two across it 1.06 each on average; N2's p orbital along the axis of Vzz holds 1.13 electrons, and the two across it 1.06 each on average. These counts move charge from anions to cations, so they compare only between sites with like neighbours, and to about 0.03 electron. In our tests an imbalance of under 0.2 electron followed the gradient poorly.", "Where the asymmetry is near 1, Vzz's sign and axis say little."]}, "run_times": {"this_property": ["r²SCAN+rVV10 single point with electric field gradients (76 atoms, 60 k-points): 41 s on 16 vCPUs (Intel Xeon).", "r²SCAN+rVV10 single point (76 atoms, 60 k-points): 49 s on 16 vCPUs (AMD EPYC).", "Together these used 24 vCPU-minutes."]}}